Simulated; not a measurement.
{"formula": "MgNi3Si6", "space_group": "R-3m", "property": "electron–phonon coupling and superconductivity", "method": {"name": "Harmonic phonons and their coupling to the electrons by linear response in r²SCAN, without spin–orbit coupling, and then the isotropic Eliashberg equations, with an assumed μ* of 0.13, the conventional value (arXiv:cond-mat/9604124), which we take at the phonons' root mean square energy", "program": "dft", "known_error": "In our tests on 39 superconductors it gave 0.3 to 5.5 times the measured transition temperature, and typically 1.3 times, on 20 its λ was typically 1.5 times the value inferred from experiment, and a few metals that hardly superconduct, or don't, got transitions of up to 12 K."}, "notes": ["The mesh of phonons stands for a supercell 14 Å wide. The electrons' smearing of 0.4 eV, with which the phonons were calculated, can hide a weak charge-density wave. For the sums over the Fermi surface, the phonons and their coupling were interpolated onto a much denser mesh.", "With an eighth of the points on the mesh for the Fermi surface, λ comes out within 1%. The full mesh's density of states is within 3% of the converged one. The phonons' own mesh wasn't refined. At q = (0, 0, 1.5) and q = (0.5, 0, 0.5) in the reciprocal axes of the cell that is given, where a distortion would double the primitive cell, the phonons are merely interpolated, so an instability there could be missed.", "A transition temperature of zero means that none was found down to 0.1 K."], "structure": {"cell": {"a": 3.779, "c": 34.291}, "sites": [["Mg", "3a", 0, 0, 0], ["Ni", "3b", 0, 0, 0.5], ["Ni", "6c", 0, 0, 0.0776], ["Si", "6c", 0, 0, 0.1441], ["Si", "6c", 0, 0, 0.28], ["Si", "6c", 0, 0, 0.4311]], "relaxed_in": "r²SCAN", "starting_structure": "a guess, made by putting other elements into another crystal's structure, and relaxing or resizing it with learned potentials"}, "values": {"electron_phonon_coupling_lambda": 0.26, "lambda_by_the_element_that_moves": {"Mg": 0.03, "Ni": 0.09, "Si": 0.15}, "three_lowest_branches_share_of_lambda_percent": 19, "most_strongly_coupled_share_of_the_zone_that_gives_half_of_lambda_percent": 39, "superconducting_temperature_K": 0.0, "superconducting_temperature_at_other_mu_star_K": {"0.10": 0, "0.16": 0}, "superconducting_temperature_anisotropic_K": 0.0, "sommerfeld_coefficient_with_phonon_enhancement_mJ_per_K2_per_mol_of_formula_units": 6.2, "states_of_both_spins_at_fermi_level_per_eV_per_atom": 0.21, "plasma_energy_eV": 5.3, "root_mean_square_fermi_speed_1e6_m_per_s": 0.85, "coupling_weighted_logarithmic_mean_phonon_energy_meV": 27, "coupling_weighted_root_mean_square_phonon_energy_meV": 32, "lambda_times_mean_square_phonon_energy_meV2": 270, "phonon_energy_below_which_half_of_lambda_lies_meV": 32, "highest_phonon_energy_meV": 53}, "ground_state": {"method": "r²SCAN", "program": "dft", "energy_above_hull_meV_per_atom": 0, "magnetic_order": "none"}, "run_times": {"this_property": ["r²SCAN single point, 2 runs (10 atoms): 10 s (100 k-points) and 36 s (784 k-points) on 4 vCPUs (Intel Xeon).", "r²SCAN relaxation (10 atoms, 338 k-points, 3 steps): 8 s on 16 vCPUs (Intel Xeon).", "r²SCAN DFPT electron–phonon coupling with its ground state, Boltzmann resistivity and Eliashberg equations (10 atoms, 128 k-points, 16-point q-mesh, 3,456-point fine k- and q-mesh): 17 min on 60 vCPUs (Intel Xeon).", "Together these used 17 vCPU-hours."]}}